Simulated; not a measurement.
{"material": "amorphous Al₇₆Ta₂₄ oxide", "nominal_atomic_percent": {"Al": 27.74, "O": 63.5, "Ta": 8.76}, "how_its_cells_were_made": "The learned potential PET-MAD-S 1.6 cooled 6 melts of about 99 atoms (starting temperature 3700 to 4200 K) at 82 to 93 K/ps, with its pressure corrected to DFT's, to 45% of their starting temperature, and then to 300 K in a few ps. VASP, in r²SCAN+rVV10 without spin, then relaxed each glass's atoms and volume at 0 K. Springs kept the hot anions from pairing. So fast a quench leaves more disorder than a real glass has, and the composition may really crystallise or unmix.", "cell": "Number 5 of 6. One cell's values scatter about the glass's.", "atoms_in_the_cell": {"Al": 28, "O": 62, "Ta": 8}, "structure": {"method": "A learned potential's quench, last relaxed in r²SCAN+rVV10 by our DFT code.", "cubic_cell_side_angstrom": 10.44, "positions_angstrom": {"Al": [[0.01, 1.31, 7.53], [4.25, 3.85, 2.24], [2.47, 9.46, 7.88], [1.5, 6.69, 9.12], [1.49, 0.55, 9.76], [6.57, 1.86, 9.24], [9.6, 7.26, 6.87], [7.86, 4.59, 7.7], [8.74, 10.01, 5.5], [4.85, 10.0, 2.97], [7.53, 5.66, 5.21], [7.26, 9.63, 1.16], [6.75, 9.13, 8.97], [2.48, 1.45, 1.78], [5.4, 3.37, 6.89], [8.78, 7.27, 2.41], [4.38, 10.4, 0.06], [3.73, 2.82, 9.69], [2.92, 0.11, 5.5], [2.05, 7.46, 5.51], [0.46, 5.28, 4.59], [1.6, 2.55, 4.08], [4.2, 5.6, 4.96], [9.09, 0.87, 0.06], [9.82, 4.5, 1.68], [4.35, 7.24, 7.73], [2.6, 3.27, 6.55], [4.54, 5.8, 0.12]], "O": [[8.66, 3.37, 2.27], [5.89, 6.02, 1.22], [7.0, 4.1, 6.03], [3.79, 0.29, 1.72], [8.96, 5.07, 9.12], [2.66, 7.74, 8.31], [7.59, 1.96, 4.22], [4.39, 10.31, 4.63], [0.49, 6.63, 5.82], [7.81, 6.37, 3.6], [7.27, 8.19, 2.18], [0.32, 0.22, 0.53], [4.96, 1.56, 9.93], [3.19, 6.59, 0.98], [4.78, 8.25, 2.93], [5.84, 6.31, 4.91], [8.85, 5.92, 1.2], [3.57, 6.79, 6.16], [9.88, 1.79, 9.14], [4.06, 4.09, 0.45], [3.78, 3.07, 7.97], [8.73, 0.41, 1.82], [5.53, 8.58, 7.65], [9.68, 10.0, 4.04], [3.73, 10.43, 7.09], [2.33, 6.77, 3.92], [1.96, 9.14, 5.94], [9.22, 1.12, 6.3], [6.61, 0.38, 8.14], [4.16, 4.11, 5.85], [1.77, 8.87, 1.96], [7.0, 9.84, 5.32], [2.4, 1.75, 5.45], [4.75, 6.04, 8.88], [5.63, 1.77, 6.23], [8.17, 6.19, 6.81], [0.57, 5.25, 2.77], [9.18, 8.86, 6.64], [7.61, 2.01, 0.21], [2.93, 9.96, 9.61], [6.32, 0.26, 2.28], [10.36, 7.3, 8.5], [0.77, 6.7, 0.29], [0.19, 3.76, 0.32], [7.63, 7.58, 9.27], [1.45, 5.02, 8.58], [1.15, 2.69, 7.57], [1.69, 4.13, 5.13], [10.31, 2.53, 4.32], [2.82, 2.89, 2.74], [8.03, 10.01, 9.97], [9.22, 3.5, 7.25], [1.29, 0.87, 2.93], [5.72, 9.3, 0.03], [9.37, 8.42, 0.93], [10.34, 7.77, 3.03], [9.2, 4.75, 4.86], [4.42, 5.29, 3.21], [5.73, 2.95, 2.34], [6.55, 3.42, 8.36], [1.02, 0.01, 8.12], [2.35, 1.95, 0.04]], "Ta": [[5.65, 10.41, 6.46], [0.02, 9.77, 2.4], [9.18, 7.03, 10.06], [1.73, 7.01, 2.08], [5.94, 6.81, 2.9], [8.82, 2.87, 5.31], [0.03, 3.81, 8.91], [7.34, 2.06, 2.3]]}}, "density": {"method": "The volume that VASP's r²SCAN+rVV10 gave after the learned potential's quench.", "known_error": "It was 4% from the measured density (root mean square) in 45 oxide glasses and dense films.", "g_per_cm3": 4.66}, "thermal_conductivity": {"method": "Calculated by the harmonic theory of Allen and Feldman, in r²SCAN+rVV10 without spin, by our plane-wave PAW DFT code. That relaxed the cell's atoms again at its volume, to 0.003 eV/Å, and found its force constants by perturbation theory, at 500 eV and Γ. They were interpolated to 4×4×4 wavevectors, with the long-ranged forces of the Born charges. A mode's diffusivity sums its couplings to the others by the heat flux, and we gave that sum's delta function a Gaussian's standard deviation of 1.5 meV, which is four spacings of the lower half of the modes. The modes have Bose–Einstein statistics, and the structure is frozen at every temperature. Anharmonicity, the long free paths of sound waves, any electrons' heat and a film's interfaces are left out.", "known_error": "It usually reads low, and it failed its check on films. For about 55 bulk oxide glasses at room temperature, it gave a median 0.8 of the measured value, and 0.65 to 1.1 for eight in ten. About a quarter of those were measured as diffusivities, which we multiplied by our own heat capacities. For 19 oxide and nitride films the median was 0.8 too, but that range was 0.5 to 1.6, and it predicted the changes between one laboratory's films no better than assuming none. In–Zn and In–Ga–Zn oxides read 0.45 to 0.75, and no oxide of Hf or Zr could be checked. Other temperatures are nearly unchecked, and the cold values can be much lower still, as Si₃N₄'s was at 100 K.", "at_300_k_w_per_m_k": 1.04, "along_x_y_and_z_at_300_k_w_per_m_k": [1.08, 0.991, 1.06], "by_temperature_w_per_m_k": {"100 K": 0.422, "150 K": 0.647, "200 K": 0.819, "250 K": 0.948, "300 K": 1.04, "400 K": 1.17, "500 K": 1.24, "600 K": 1.29}}, "dielectric_response": {"method": "Perturbation theory in r²SCAN+rVV10 by our DFT code, on a shifted 2×2×2 mesh, with the ions' part from the harmonic modes at Γ. One soft mode can dominate that part in a cell.", "known_error": "These weren't themselves checked against measurements. In 356 oxide cells both constants were a median 2% above those of a method in VASP, whose static constant erred by about 25% against measured oxides. That one was 1.6 to 1.8 times too high for five of nine films with much La or Zr, and only 0.4 to 0.6 of the four highest measured constants, those of Nb₂O₅, SrTa₂O₆, LaLuO₃ and a bismuth borate.", "electronic_dielectric_constant": 3.2, "static_dielectric_constant": 11.1, "mean_born_charges_e": {"Al": 2.89, "O": -1.98, "Ta": 5.2}}, "run_times": ["r²SCAN+rVV10 relaxation, perturbation theory with a field and Allen–Feldman sums in our DFT code (98 atoms): 369 s on 16 vCPUs (AMD EPYC)."]}